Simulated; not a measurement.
{"material": "amorphous Si₇₀P₁₆Mg₁₄ oxide", "nominal_atomic_percent": {"Mg": 4.76, "O": 65.99, "P": 5.44, "Si": 23.81}, "how_its_cells_were_made": "The learned potential PET-MAD-S 1.6 cooled 6 melts of about 100 atoms (starting temperature 3600 to 4400 K) at 79 to 96 K/ps, with its pressure corrected to DFT's, to 45% of their starting temperature, and then to 300 K in a few ps. VASP, in r²SCAN+rVV10 without spin, then relaxed each glass's atoms and volume at 0 K. Springs kept the hot anions from pairing. So fast a quench leaves more disorder than a real glass has, and the composition may really crystallise or unmix.", "cell": "Number 5 of 6. One cell's values scatter about the glass's.", "atoms_in_the_cell": {"Mg": 5, "O": 68, "P": 6, "Si": 24}, "structure": {"method": "A learned potential's quench, last relaxed in r²SCAN+rVV10 by our DFT code.", "cubic_cell_side_angstrom": 11.159, "positions_angstrom": {"Mg": [[7.66, 3.98, 10.03], [7.67, 5.31, 7.54], [5.42, 2.77, 0.12], [6.04, 6.94, 4.5], [2.6, 1.7, 10.0]], "O": [[3.02, 5.78, 8.94], [7.82, 6.61, 1.68], [6.28, 6.36, 6.38], [5.4, 2.01, 8.14], [9.04, 10.94, 0.02], [7.11, 9.23, 10.71], [9.7, 8.34, 10.46], [5.84, 8.77, 5.83], [1.02, 6.66, 3.48], [3.3, 9.9, 3.39], [7.87, 9.09, 2.33], [0.99, 7.61, 5.92], [3.09, 1.17, 3.1], [10.39, 7.87, 7.91], [4.21, 4.16, 7.01], [6.65, 3.51, 6.39], [1.27, 10.77, 2.08], [6.58, 4.56, 0.46], [0.66, 9.91, 6.89], [10.15, 11.13, 5.35], [3.35, 5.94, 0.36], [7.25, 2.03, 10.9], [10.93, 6.15, 9.79], [0.24, 6.09, 1.04], [5.34, 9.92, 1.86], [6.34, 10.59, 4.07], [10.1, 1.99, 9.61], [8.71, 3.81, 8.38], [10.32, 4.07, 11.13], [3.68, 1.43, 0.64], [3.88, 8.03, 9.97], [6.21, 4.47, 8.74], [3.43, 8.43, 1.36], [2.03, 2.81, 8.43], [4.81, 2.85, 2.15], [5.07, 0.07, 6.41], [2.01, 3.25, 5.96], [5.8, 10.71, 8.85], [3.35, 0.44, 8.65], [8.77, 4.27, 5.25], [4.18, 3.9, 4.44], [9.88, 7.61, 2.55], [8.43, 6.4, 8.99], [4.06, 7.58, 7.33], [1.01, 1.89, 11.14], [4.85, 7.98, 3.4], [2.65, 5.71, 5.4], [6.73, 3.39, 3.77], [10.12, 4.99, 3.1], [1.01, 1.18, 6.79], [3.88, 3.55, 10.32], [10.8, 2.68, 4.48], [7.7, 10.59, 6.25], [1.46, 4.57, 10.59], [2.34, 3.34, 1.98], [9.17, 1.35, 7.35], [5.63, 5.44, 2.77], [1.75, 8.07, 8.43], [0.01, 5.24, 5.43], [5.59, 7.11, 0.67], [8.04, 1.64, 5.02], [9.56, 1.96, 1.04], [11.02, 3.26, 7.37], [8.36, 9.88, 8.8], [6.35, 8.16, 8.38], [7.38, 0.49, 1.87], [7.87, 7.31, 4.08], [1.59, 11.05, 4.63]], "P": [[0.14, 5.22, 10.93], [1.27, 2.64, 7.18], [4.25, 9.02, 2.53], [3.28, 2.23, 1.87], [8.34, 7.65, 2.71], [2.16, 11.04, 3.19]], "Si": [[4.06, 7.37, 0.26], [1.16, 6.28, 5.07], [0.51, 11.12, 5.86], [0.64, 8.36, 7.3], [4.78, 0.51, 8.01], [5.31, 3.9, 3.31], [10.69, 2.34, 11.09], [5.57, 3.52, 7.64], [9.74, 7.22, 9.24], [6.38, 5.86, 1.32], [3.17, 7.37, 8.65], [7.59, 3.17, 5.13], [8.26, 1.1, 0.61], [8.8, 0.6, 5.99], [10.3, 4.13, 4.55], [3.05, 4.88, 10.3], [8.7, 9.61, 10.38], [10.9, 6.28, 2.59], [9.71, 2.62, 8.18], [6.21, 10.35, 5.67], [6.78, 9.51, 9.12], [5.64, 7.67, 7.05], [6.79, 10.35, 2.55], [3.28, 4.26, 5.73]]}}, "density": {"method": "The volume that VASP's r²SCAN+rVV10 gave after the learned potential's quench.", "known_error": "It was 4% from the measured density (root mean square) in 45 oxide glasses and dense films.", "g_per_cm3": 2.47}, "thermal_conductivity": {"method": "Calculated by the harmonic theory of Allen and Feldman, in r²SCAN+rVV10 without spin, by our plane-wave PAW DFT code. That relaxed the cell's atoms again at its volume, to 0.003 eV/Å, and found its force constants by perturbation theory, at 500 eV and Γ. They were interpolated to 4×4×4 wavevectors, with the long-ranged forces of the Born charges. A mode's diffusivity sums its couplings to the others by the heat flux, and we gave that sum's delta function a Gaussian's standard deviation of 1.4 meV, which is four spacings of the lower half of the modes. The modes have Bose–Einstein statistics, and the structure is frozen at every temperature. Anharmonicity, the long free paths of sound waves, any electrons' heat and a film's interfaces are left out.", "known_error": "It usually reads low, and it failed its check on films. For about 55 bulk oxide glasses at room temperature, it gave a median 0.8 of the measured value, and 0.65 to 1.1 for eight in ten. About a quarter of those were measured as diffusivities, which we multiplied by our own heat capacities. For 19 oxide and nitride films the median was 0.8 too, but that range was 0.5 to 1.6, and it predicted the changes between one laboratory's films no better than assuming none. In–Zn and In–Ga–Zn oxides read 0.45 to 0.75, and no oxide of Hf or Zr could be checked. Other temperatures are nearly unchecked, and the cold values can be much lower still, as Si₃N₄'s was at 100 K.", "at_300_k_w_per_m_k": 0.957, "along_x_y_and_z_at_300_k_w_per_m_k": [1.06, 0.924, 0.886], "by_temperature_w_per_m_k": {"100 K": 0.486, "150 K": 0.672, "200 K": 0.8, "250 K": 0.891, "300 K": 0.957, "400 K": 1.05, "500 K": 1.11, "600 K": 1.14}}, "dielectric_response": {"method": "Perturbation theory in r²SCAN+rVV10 by our DFT code, on a shifted 2×2×2 mesh, with the ions' part from the harmonic modes at Γ. One soft mode can dominate that part in a cell.", "known_error": "These weren't themselves checked against measurements. In 356 oxide cells both constants were a median 2% above those of a method in VASP, whose static constant erred by about 25% against measured oxides. That one was 1.6 to 1.8 times too high for five of nine films with much La or Zr, and only 0.4 to 0.6 of the four highest measured constants, those of Nb₂O₅, SrTa₂O₆, LaLuO₃ and a bismuth borate.", "electronic_dielectric_constant": 2.32, "static_dielectric_constant": 5.2, "mean_born_charges_e": {"Mg": 2.08, "O": -1.6, "P": 3.54, "Si": 3.21}}, "run_times": ["r²SCAN+rVV10 relaxation, perturbation theory with a field and Allen–Feldman sums in our DFT code (103 atoms): 470 s on 16 vCPUs (AMD EPYC)."]}